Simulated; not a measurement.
{"formula": "Li2HfF6", "space_group": "P-31m", "property": "point defect", "of": {"defect": "interstitial H"}, "method": {"name": "HSE06 supercell at one k-point, with the atoms held where r²SCAN left them after a search in PBEsol, and corrected for its size", "program": "VASP 6.6.1, with our DFT code for the band gap and the permittivities, and pydefect 0.10.1 for the correction", "known_error": "Hydrogen's levels were 0.09 eV from measured ones on average in eight semiconductors, though in wide gaps it came out deep where a shallow state is also seen."}, "notes": ["Charges from +1 to −1 were calculated, in a supercell of 72 atoms whose images lie 9.9 Å apart. There, at one mean-value k-point, away from Γ, VASP relaxed ten defect structures with PBEsol, and then, with r²SCAN, the best at each charge that the defect held. A relaxation stops, often at its first step in the second functional, once it is predicted to gain under 4 meV more in the first or 8 meV in the second, and that gain is counted. One that runs out of steps may have up to 50 meV left. The size correction (after Kumagai and Oba) uses a static permittivity of 7.9 to 9.8 by axis.", "Only its likeliest places were calculated, so a lower one may have been missed. Only the nearest neighbours are listed, so longer bonds may be left out.", "The remaining notes are on the crystal's structure and ground state.", "The gap of a halide in r²SCAN is typically 25 to 35% too narrow, by our tests."], "caution": "Some of these results are doubtful; see the notes after them.", "structure": {"cell": {"a": 4.942, "c": 4.62}, "sites": [["Li", "2c", "1/3", "2/3", 0], ["Hf", "1b", 0, 0, 0.5], ["F", "6k", 0.3293, 0, 0.2442]], "relaxed_in": "r²SCAN", "starting_structure": "a measured one from the Crystallography Open Database"}, "values": {"host_band_gap_eV": 9.9, "stable_charges": [1, -1], "transition_levels": [{"charges": "+1/-1", "above_valence_band_eV": 6.82, "below_conduction_band_eV": 3.09}]}, "ground_state": {"method": "r²SCAN", "program": "our DFT code", "energy_above_hull_meV_per_atom": 0, "magnetic_order": "none"}, "notes_on_the_results": {"notes": ["VASP then ran HSE06 on three of the defect's structures and on the perfect cell, with the atoms held. Those are the states that were stable in r²SCAN or might become so, and the hybrid hasn't tested any other charge. The valence-band top is the perfect cell's highest level, moved by r²SCAN's step from its k-point to the true top, and the gap of 9.9 eV is HSE06's by our DFT code. These values leave out spin–orbit coupling, which narrows the ground state's gap by 0.08 eV.", "As the Fermi level rises through the gap, the defect's charge goes from +1 to −1. (+1/−1) lies 6.82 eV above the valence-band top and 3.09 eV below the conduction-band bottom. It takes more than one electron at once (negative U), and there the charge 0 lies 1.12 eV higher.", "Counting from the valence-band top, the study from r²SCAN's energies, in the same gap, has (+1/−1) at 6.68 eV.", "At a charge of +1, it has 2 F at 1.15 Å. At a charge of −1, it has 2 Hf at 2.04 Å and 6 F at 2.26 Å.", "HSE06 often makes so wide a gap too narrow, by a few tenths of an eV or, in the widest, by over 2 eV, so levels may lie further from one edge or both than is given, and one just inside the true gap may be missed.", "The remaining notes are on the crystal's structure and ground state.", "Learned potentials relaxed some other structures of this formula and put them higher, and DFT didn't calculate them, so one may still be lower."]}, "run_times": {"this_property": ["Our DFT code, r²SCAN single point (9 atoms, 5×5×5 k-mesh): 7 s on 4 vCPUs (Intel Xeon).", "Our DFT code, HSE06 single point with band energies (9 atoms, 4×4×4 k-mesh, bands at 2 k-points): 8 s on 16 vCPUs (AMD EPYC).", "Our DFT code, r²SCAN single point with band energies (9 atoms, 252 k-points, bands at 4 k-points): 10 s on 4 vCPUs (Intel Xeon).", "Our DFT code, r²SCAN DFPT Γ-point phonons, permittivity and Born charges with their ground state (9 atoms, 5×5×5 k-mesh, further k-points of its own for the field's response): 13 s on 16 vCPUs (Intel Xeon).", "pydefect, finite-size charge corrections, 12 runs: 2 s each on 4 vCPUs, summing to 24 s.", "Its runs, timed or not, include those on the perfect crystal, and the semilocal search for the defect's structures."]}}